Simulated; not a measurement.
{"fragment": "Nb(CH3)2Cl2", "formula": "NbC2H6Cl2", "face": "NbSi₂(10-12)", "about": "Part of a network of reactions for the thermal atomic layer deposition of NbSi2 on itself. The slab was cut from the crystal at rev-vdW-DF2's lattice (a = 4.810, c = 6.607 Å), and is 7.6 Å thick, with its lowest 52% of atoms held and Si outermost. In rev-vdW-DF2 it had the lowest surface energy, by only 1 to 3%, of 24 endings of 6 low-index faces that aren't polar, each in its smallest cell, at chemical potentials midway between those of the film's equilibria with its two neighbouring solids. In rev-vdW-DF2's tests of this slab with Cl, CO and an adatom, a finer k-mesh than the energies' moved an energy of adsorption by up to 0.006 eV (0.5%), a wider cell (where the site was the same) by 0.01 eV (1.0%), and more held layers by 0.03 eV (2.5%), where the percentages are of those energies' mean size.", "method": "Plane-wave PAW DFT. rev-vdW-DF2 made the structures and vibrations, from starts that learned potentials proposed, and r²SCAN+rVV10, optB88-vdW and RPBE are single points on those structures. optB88-vdW is close kin to rev-vdW-DF2, so their agreement shows little, and RPBE has no dispersion, so it binds large fragments too weakly. A star marks what is adsorbed. Each fragment is alone in its cell on a clean face, where a film that grows is crowded and rough. Energies are electronic, with no zero-point energy unless they say so. The slab is Nb27Si60, with its lowest 45 atoms held, in a cell of 1.53 nm² by 25 Å, with a dipole correction. Its k-mesh is 2×2 shifted for structures and 3×3 shifted for energies, which are extrapolated from a Gaussian smearing of 0.2 eV. Each energy had a search for lower electronic states. rev-vdW-DF2's also tested for a magnet, and the other methods have spin only where it found one. Free molecules and solids were relaxed in rev-vdW-DF2 too, in cells and meshes of their own, and each method has one cutoff for them and the slab. Atoms count as bonded within 1.22 times the sum of their covalent radii plus 0.1 Å, and hollows of different stacking aren't told apart. Wavenumbers are with the slab held still, so by the reduced mass the stretch of a bond to one of its atoms is too low, by up to about half where that atom is much the lighter.", "search": "The learned potential PET-MAD relaxed 112 starts, which were made by docking it at random sites. It then tried 96 changes to the lowest. Another learned potential relaxed 144 more starts. DFT relaxed 5 of the proposed structures.", "known_errors": ["Against 9 binding energies of H, O and small molecules on Ru, Rh and Ir, derived from measurements, the mean absolute error was 0.33 eV (29% of the mean size) in rev-vdW-DF2, 0.49 (43%) in r²SCAN+rVV10, 0.33 (29%) in optB88-vdW and 0.29 (25%) in RPBE. In rev-vdW-DF2, all of them were too strong. RPBE's error is mostly that of NH₃ and two alkanes, which it binds too weakly or not at all. In rev-vdW-DF2, 7 differences between them of over 0.2 eV (0.61 on average) were 25% off, and 100% had the right sign. So rev-vdW-DF2 missed our pass mark (0.2 eV and 25%, with differences under 50% off and 85% right in sign). Trends between faces are barely tested. No measured case had a halogen, a precursor or a large ligand, or was on Mo or a compound.", "In all 26 whole reactions that were checked against tabulated enthalpies (of metal halides, carbonyls and RuO₄), all four methods put the way from the gaseous precursor to the film too far uphill, by a mean 1.6 to 1.9 eV a molecule (47% to 57% of the mean size). Their spread doesn't show this error, and how it's shared among the steps is unknown.", "A random 75 early fragments were searched again, about three times as hard and from another seed. In rev-vdW-DF2 that found a state over 0.1 eV lower (3% of a mean formation energy) in 6 of them, by at most 0.8 eV. The larger ones among them had had about 50 to 65 starts on PET-MAD, where later ones have 112."], "first_starts_that_became_something_else_on_PET-MAD": {"Nb(CH3)Cl2* + CH3*": 18, "Nb(CH3)2Cl* + Cl*": 14}, "formation_energy_eV": {"reaction": "Nb(solid) + 2 CH4(g) + 2 HCl(g) → Nb(CH3)2Cl2* + 2 H2(g)", "rev-vdW-DF2": -1.9, "r²SCAN+rVV10": -2.08, "optB88-vdW": -2.02, "RPBE": -0.11, "range": "1.97 eV, 129% of their mean size (0.18 eV without RPBE)", "signs": "agree"}, "in_rev-vdW-DF2": {"bonded": "Nb to 3 Nb and 3 Si; C to 1 Si; Cl to 1 Nb; Cl to 2 Nb", "bonds_to_the_slab_Å": {"Nb1–Si(s)": [2.51, 2.63, 2.82], "Nb1–Nb(s)": [3.18, 3.2, 3.23], "C2–Si(s)": [1.93], "Cl10–Nb(s)": [2.59], "Cl11–Nb(s)": [2.48, 2.63]}, "own_bonds_Å": {"Nb1–C2": 2.7, "Nb1–C6": 2.27, "Nb1–Cl10": 2.57, "Nb1–Cl11": 2.54}, "bader_charge_e": -0.99, "bader_charges_e": {"Nb1": 1.27, "C2": -0.71, "C6": -0.39, "Cl10": -0.62, "Cl11": -0.65}, "work_function_eV": {"clean": 4.98, "with_it": 4.81}, "d_band_centre_of_the_bonded_atoms_when_clean_eV": 0.61, "largest_move_of_a_slab_atom_Å": 1.51, "poses_and_their_eV_above_it_on_the_structures_mesh": [["Nb to 3 Nb and 3 Si; C to 1 Si; Cl to 1 Nb; Cl to 2 Nb", 0.0], ["Nb to 2 Nb and 3 Si; C to 1 Si; Cl to 1 Nb (×2)", 0.61], ["Nb to 3 Nb and 3 Si; C to 1 Nb; H to 1 Nb; Cl to 1 Nb (×2)", 0.64]], "structure_Å": "Nb1 0.00 0.00 0.83; C2 0.26 -2.39 2.06; H3 1.23 -2.77 2.42; H4 0.07 -1.47 2.64; H5 -0.56 -3.08 2.30; C6 -0.75 0.56 2.89; H7 -1.21 1.55 2.91; H8 0.07 0.56 3.63; H9 -1.51 -0.16 3.22; Cl10 2.34 -0.18 1.86; Cl11 -0.22 2.52 0.58; Si(s) 0.50 -0.45 -1.91; Nb(s) 1.42 1.99 -1.21; Nb(s) -1.86 -1.68 -1.22; Nb(s) 2.73 -0.87 -0.61; Si(s) -2.44 0.48 -0.04; Si(s) 0.32 -2.39 0.13; Nb(s) -1.66 3.12 -1.55"}, "doubts": ["Some of these results are doubtful; see the notes after them."], "notes_on_the_results": {"doubts": ["It moves an atom of the slab by 1.51 Å, so it doesn't simply lie on the face as that was cut.", "In DFT 1 of its 5 starts didn't stay whole, and the lowest of those became NbCl2* + 2 CH3*, so this minimum may be a high and short-lived one, whose energy is no guide to how strongly the face binds it."]}, "run_times": ["a search for a fragment's poses with the learned potential PET-MAD (98 atoms): 1,159 s on 16 vCPUs (Intel Xeon).", "relaxations with a learned potential, and not DFT (98 atoms): 29 s on one shared H100.", "rev-vdW-DF2 relaxation of a slab, 6 runs (87 to 98 atoms): 33 to 262 s each on 16 vCPUs (AMD EPYC, Intel Xeon).", "rev-vdW-DF2 single point on a slab, with a search for lower electronic states, 3 runs (87 to 98 atoms): 16 to 501 s each on 16 vCPUs (AMD EPYC, Intel Xeon).", "r²SCAN+rVV10 single point on a slab, with a search for lower electronic states, 2 runs (87 to 98 atoms): 89 to 144 s each on 16 vCPUs (AMD EPYC).", "optB88-vdW single point on a slab, with a search for lower electronic states, 2 runs (87 to 98 atoms): 48 to 64 s each on 16 vCPUs (AMD EPYC).", "RPBE single point on a slab, with a search for lower electronic states, 2 runs (87 to 98 atoms): 24 to 56 s each on 16 vCPUs (AMD EPYC).", "rev-vdW-DF2 force constants of an adsorbate by finite differences in the DFT code, 2 runs (98 atoms): 508 to 1,485 s each on 16 vCPUs (AMD EPYC, Intel Xeon)."]}